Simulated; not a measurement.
{"formula": "Na2EuZnSb2", "space_group": "Pmc2_1", "property": "relaxed structure and formation energy", "method": {"name": "r²SCAN+rVV10", "program": "dft"}, "notes": ["A learned potential took the relaxation's first steps, and DFT finished it. No distortion of lower symmetry was looked for, except any that an order of spins or orbitals brings, so the crystal may be unstable against one.", "The hull is built from a list of measured and predicted phases of these elements, in the same method. Most of those were relaxed by a learned potential and then loosely by DFT, which in a few left the potential's cell as it was.", "The states at the Fermi level are averaged over about 0.1 eV.", "A label such as Na1 counts that element's sites, in the structure's order.", "Our list of phases has no other structure of this formula, so none was compared.", "r²SCAN can make the volume of a compound of divalent Eu 5% too small."], "caution": "Some of these results are doubtful; see the notes after them.", "values": {"formation_energy_eV_per_atom": -0.73, "energy_above_hull_meV_per_atom": 0, "cohesive_energy_eV_per_atom": 2.72, "band_gap_eV": 0.0, "states_at_fermi_level_per_eV_per_atom": 0.07, "unenhanced_sommerfeld_coefficient_mJ_per_K2_per_mol_of_atoms": 0.16, "density_g_per_cm3": 5.25, "volume_Å3_per_atom": 26.71, "magnetic_order": "ferromagnetic", "kind_of_order_is_decided_in_this_method": false, "net_moment_μB_per_formula_unit": 6.99, "formation_energy_with_spin_orbit_eV_per_atom": -0.731, "band_gap_with_spin_orbit_eV": 0.0, "states_at_fermi_level_with_spin_orbit_per_eV_per_atom": null, "dimensions_of_bonding": 3, "is_polar": true, "nearest_neighbours_Å": {"Zn–Sb": 2.74, "Na–Sb": 3.06, "Eu–Sb": 3.23}, "neighbours": {"Na1": "4 Sb at 3.06 Å, 4 Na (2 at 3.41 and 2 at 3.50 Å), 2 Zn at 3.64 Å and 2 Eu at 3.64 and 3.79 Å", "Na2": "5 Sb (1 at 3.28, 2 at 3.33 and 2 at 3.65 Å), 4 Na (2 at 3.41 and 2 at 3.50 Å), 2 Zn at 3.61 and 3.71 Å and 2 Eu at 4.05 Å", "Eu": "5 Sb (1 at 3.23, 2 at 3.26 and 2 at 3.27 Å), 4 Zn (2 at 3.25 and 2 at 3.78 Å), 4 Na (1 at 3.64, 1 at 3.79 and 2 at 4.05 Å) and 2 Eu at 3.99 Å [1 more Sb at 3.74 Å]", "Zn": "4 Sb (2 at 2.74, 1 at 2.86 and 1 at 2.93 Å), 4 Eu (2 at 3.25 and 2 at 3.78 Å) and 4 Na (1 at 3.61, 2 at 3.64 and 1 at 3.71 Å)", "Sb1": "2 Zn at 2.74 Å (115° apart), 6 Na (2 at 3.06, 2 at 3.33 and 2 at 3.65 Å) and 1 Eu at 3.23 Å [1 more Eu at 3.74 Å]", "Sb2": "2 Zn at 2.86 and 2.93 Å, 3 Na (2 at 3.06 and 1 at 3.28 Å) and 4 Eu (2 at 3.26 and 2 at 3.27 Å)"}, "lowest_mixture_of_other_formulas": [{"formula": "Na11Zn2Sb5", "space_group": "P-1", "share_of_atoms": 0.5, "formation_energy_eV_per_atom": -0.522, "structure_is_from": "OQMD"}, {"formula": "Eu2ZnSb2", "space_group": "Ibam", "share_of_atoms": 0.417, "formation_energy_eV_per_atom": -1.01, "structure_is_by_analogy": true}, {"formula": "NaZnSb", "space_group": "Pnma", "share_of_atoms": 0.083, "formation_energy_eV_per_atom": -0.402, "structure_is_by_analogy": true}], "energy_above_that_mixture_meV_per_atom": -15}, "structure": {"cell": {"a": 4.632, "b": 8.84, "c": 7.828}, "sites": [["Na", "2a", 0, 0.1557, 0], ["Na", "2b", 0.5, 0.0808, 0.324], ["Eu", "2a", 0, 0.4557, 0.3453], ["Zn", "2b", 0.5, 0.3233, 0.6956], ["Sb", "2a", 0, 0.1762, 0.6104], ["Sb", "2b", 0.5, 0.3738, 0.066]], "relaxed_in": "r²SCAN+rVV10", "before_relaxation": {"source": "a guess, made by putting other elements into another crystal's structure, and relaxing or resizing it with learned potentials", "space_group": "Pmc2_1", "cell": {"a": 4.659, "b": 8.946, "c": 7.879}, "sites": [["Na", "2a", 0, 0.153, 0], ["Na", "2b", 0.5, 0.0908, 0.3328], ["Eu", "2a", 0, 0.4595, 0.3419], ["Zn", "2b", 0.5, 0.3253, 0.6919], ["Sb", "2a", 0, 0.1795, 0.6093], ["Sb", "2b", 0.5, 0.3733, 0.0626]]}}, "notes_on_the_results": {"notes": ["The values with spin–orbit coupling rest on a further run, with no atom moved and the spins started along c. All the others leave it out. The states vary steeply with energy near the Fermi level, so their average can be far from the density at that level itself.", "The formation energy is relative to bcc Na, distorted bcc Eu (antiferromagnetic in r²SCAN+rVV10), hcp Zn and rhombohedral Sb.", "The NaZnSb in the mixture lies 11 meV per atom below a measured form, which is in space group P4/nmm (COD 7221369).", "The magnetic order is undecided, since the lowest states are too close to rank with confidence.", "It has no gap, as the valence and conduction bands overlap, by at least 0.29 eV. r²SCAN puts europium's filled 4f states too high, which often closes a gap, and then makes its magnetic order unreliable. In that functional the crystal's electrons nearly fill whole bands, so the real one may well be a semiconductor.", "With spin–orbit coupling it has no gap, as the valence and conduction bands, of both spins together, overlap by at least 0.11 eV. Without it there is none, as they overlap by at least 0.09 eV. The two overlaps come from different k-points, so a change in them needn't all be the coupling's.", "r²SCAN+rVV10 can choose the wrong magnetic order in a metal."], "on_the_method": {"known_error": "On compounds with a large volume per atom in our tests, it missed measured formation enthalpies by 0.06 eV per atom and volumes by 1.7% on average. Its competing phases and elements may have used any of our builds. Put on one zero, their energies agreed within 0.13 meV per atom in nine of ten, but about one magnetic run in fifty ended in another state."}}, "run_times": {"relaxation_and_ground_state": ["The learned potential PET-OMat, first guess at the structure, which DFT may not use (12 atoms): 9 s on 4 vCPUs (AMD EPYC).", "r²SCAN+rVV10 single point (12 atoms, 45 k-points, spin-polarised): 44 s on 4 vCPUs (Intel Xeon).", "r²SCAN+rVV10 single point, 18 runs (spin-polarised): from 18 s (12 atoms, 210 k-points, light settings) to 80 s (24 atoms, 160 k-points) on 16 vCPUs, summing to 12 min.", "r²SCAN+rVV10 relaxation (12 atoms, 128 k-points, spin-polarised, 6 steps): 84 s on 16 vCPUs (Intel Xeon).", "r²SCAN+rVV10 single point with band energies, 2 runs (12 atoms, 320 k-points, spin-polarised): 60 s (bands at 4 k-points) and 77 s (bands at 137 k-points) on 16 vCPUs (Intel Xeon).", "r²SCAN+rVV10 single point with density of states (12 atoms, 72 k-points, 576-point k-mesh for the density of states, spin-polarised): 76 s on 16 vCPUs (Intel Xeon).", "r²SCAN+rVV10+SOC single point with density of states (12 atoms, 72 k-points, 576-point k-mesh for the density of states): 12 min on 16 vCPUs (Intel Xeon).", "r²SCAN+rVV10+SOC single point with band energies (12 atoms, 72 k-points, bands at 15 k-points): 34 s on 16 vCPUs (Intel Xeon).", "Together these used 7.8 vCPU-hours."]}}